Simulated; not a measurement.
{"formula": "Ca3PN", "space_group": "Pm-3m", "property": "surface energy and band edges", "of": {"face": "(2 1 0)", "termination": "half a plane of CaP, with Ca2N at 1.05 Å beneath it as cut"}, "method": {"name": "r²SCAN on a slab", "program": "dft"}, "notes": ["The cut leaves half of one plane on each side, and a face that ends in a whole plane can have very different values.", "The cut breaks 20.3 Ca–P (3.32 Å) and 6.1 Ca–N (2.35 Å) bonds per nm², for the two new faces together.", "The slab is bare and stoichiometric. A learned potential (PET-OMat) chose its cut and starting positions, from which r²SCAN relaxed it, with its middle held.", "The remaining notes are on the crystal's structure and ground state.", "A real form can lie above another if it is made at high pressure or temperature. DFT can also misrank two forms, as r²SCAN puts rutile above anatase, and hcp Co above bcc.", "The gap in r²SCAN is typically 20 to 30% too narrow, by our tests."], "caution": "Some of these results are doubtful; see the notes after them.", "values": {"surface_energy_J_per_m2": null, "ionisation_energy_eV": null, "electron_affinity_eV": null}, "structure": {"cell": {"a": 4.699}, "sites": [["Ca", "3c", 0, 0.5, 0.5], ["P", "1a", 0, 0, 0], ["N", "1b", 0.5, 0.5, 0.5]], "relaxed_in": "r²SCAN", "starting_structure": "a calculated one from the Materials Project", "slab": {"atoms": 90, "thickness_A": 18.9, "surface_cell": {"a": 9.4, "b": 10.51, "gamma": 90.0}}}, "ground_state": {"method": "r²SCAN", "program": "dft", "energy_above_hull_meV_per_atom": 28, "magnetic_order": "none"}, "notes_on_the_results": {"notes": ["More than 3.5 Å below the face, neighbouring atoms move 0.6 Å against each other as the slab relaxes, so it may no longer be a piece of this crystal. So its figures are unreliable, and none is given as a value.", "The remaining notes are on the crystal's structure and ground state.", "The crystal lies 28 meV per atom above another structure of this formula, one built by analogy with a form of Ca₃AsN, in space group Pnma."], "on_the_method": {"known_error": "None applies, since it gives no value."}}, "run_times": {"this_property": ["The learned potential PET-OMat, first guess at the structure, which DFT may not use (5 atoms): 8 s on 4 vCPUs (AMD EPYC).", "The learned potential PET-OMat, screening and relaxations of candidate slabs, 3 runs (at most 128 atoms): from 46 s (1 face) to 2.3 min (7 faces) on 16 vCPUs, summing to 4.1 min.", "r²SCAN relaxation in a fixed cell (25 atoms, 12 k-points, cell with vacuum, 5 steps): 52 s on 4 vCPUs (Intel Xeon 6975P-C).", "r²SCAN single point, 3 runs: from 10 s (5 atoms, 330 k-points) to 1.7 min (25 atoms, 30 k-points, cell with vacuum) on 4 vCPUs (Intel Xeon), summing to 2.2 min.", "r²SCAN relaxation in a fixed cell, 11 runs (cell with vacuum): from 20 s (30 atoms, 8 k-points, 5 steps) to 4.9 min (90 atoms, 16 k-points, 7 steps) on 16 vCPUs (AMD EPYC), summing to 16 min.", "r²SCAN single point, 14 runs: from 21 s (30 atoms, 18 k-points, cell with vacuum) to 4.5 min (90 atoms, 36 k-points, cell with vacuum) on 16 vCPUs (AMD EPYC), summing to 21 min.", "r²SCAN single point, 10 runs: from 6 s (5 atoms, 150 k-points) to 56 s (30 atoms, 18 k-points, cell with vacuum) on 4 vCPUs (AMD EPYC), summing to 3.9 min.", "r²SCAN single point with band energies, 5 runs (cell with vacuum): from 55 s (35 atoms, 30 k-points, bands at 22 k-points) to 5.6 min (90 atoms, 36 k-points, bands at 13 k-points) on 16 vCPUs (AMD EPYC), summing to 13 min.", "r²SCAN single point with band energies, 2 runs (5 atoms, bands at 1 k-point): 5 s (128 k-points) and 5 s (5×5×5 k-mesh) on 4 vCPUs (AMD EPYC).", "HSE06 single point (5 atoms, 128 k-points): 7 s on 16 vCPUs (AMD EPYC).", "HSE06 single point (30 atoms, 10 k-points, cell with vacuum): 1.7 min on 16 vCPUs (AMD EPYC).", "Together these used 15 vCPU-hours.", "These runs were for 6 cuts of its faces together."]}}